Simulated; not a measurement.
{"formula": "NaErS2", "space_group": "R-3m", "property": "point defect", "of": {"defect": "interstitial Na"}, "method": {"name": "r²SCAN supercell at one k-point, searched from several starting structures in PBEsol, corrected for its size, and set against HSE06's band edges", "program": "VASP 6.6.1, with our DFT code for the band edges and the permittivity, and pydefect 0.10.1 for the correction"}, "notes": ["Charges from +1 to −1 were calculated, in a supercell of 48 atoms whose images lie 10.5 Å apart. There, at one mean-value k-point, away from Γ, VASP relaxed six defect structures with PBEsol, and then, with r²SCAN, the best at each charge that the defect held. A relaxation stops, often at its first step in the second functional, once it is predicted to gain under 4 meV more in the first or 8 meV in the second, and that gain is counted. One that runs out of steps may have up to 50 meV left. The size correction (after Kumagai and Oba) uses a static permittivity of 8.4 to 14.3 by axis.", "Aligned by the mean electrostatic potential, HSE06's valence-band top lies 0.37 eV below r²SCAN's, and its conduction-band bottom 0.16 eV above r²SCAN's, whose gap is 2.72 eV with the supercell's settings. The 4f electrons of Er are held in the core, so any band edge, level or trapping that they would bring is left out. Unless it is said below, a deep level stays put while those edges move, so its depth changes by that edge's shift.", "Only its likeliest places were calculated, so a lower one may have been missed. Only the nearest neighbours are listed, so longer bonds may be left out. HSE06 often makes so wide a gap too narrow, by a few tenths of an eV or, in the widest, by over 2 eV, so levels may lie further from one edge or both than is given, and one just inside the true gap may be missed. The edges' error also passes into the formation energies of charged states, and of those with a shallow or localised carrier.", "The remaining notes are on the crystal's structure and ground state.", "Er is calculated as trivalent, with its 4f electrons held in the core, so their moment and levels are left out. Its PAW file is pslibrary's, regenerated with an added f projector that was set by agreement with VASP.", "The gap in r²SCAN is usually too narrow, but the 4f levels that are left out, above all Pr's and Tb's, can really lie inside a wide gap, and make the real one narrower still."], "caution": "The crystal's structure or ground state is in some doubt; see the notes after the results.", "structure": {"cell": {"a": 3.931, "c": 19.821}, "sites": [["Na", "3a", 0, 0, 0], ["Er", "3b", 0, 0, 0.5], ["S", "6c", 0, 0, 0.2421]], "relaxed_in": "r²SCAN", "starting_structure": "a measured one from the Crystallography Open Database"}, "values": {"host_band_gap_eV": 3.25, "stable_charges": [1, 0], "transition_levels": [{"charges": "+1/0", "above_valence_band_eV": 3.2, "below_conduction_band_eV": 0.05, "kind": "shallow donor"}], "formation_energy_with_fermi_level_at_valence_band_top_eV": {"+1": -1.52, "0": 1.68}, "formation_energy_with_fermi_level_in_mid_gap_eV": 0.11, "growth_for_these_energies": {"favours_the_defect": "most", "chemical_potentials_from_elements_at_0_K_eV": {"Na": 0.0}, "in_equilibrium_with": ["elemental Na"]}, "opposite_growth": {"chemical_potentials_from_elements_at_0_K_eV": {"Na": -2.6}, "in_equilibrium_with": ["elemental S", "solid Er₂S₃ (structure by analogy)"], "adds_to_formation_energy_eV": 2.59}}, "ground_state": {"method": "r²SCAN", "program": "our DFT code", "energy_above_hull_meV_per_atom": 0, "magnetic_order_without_4f_moments": "none"}, "notes_on_the_results": {"notes": ["The level (+1/0) is shallow: no deeper state of its electron was found by a search that began in PBEsol, and a hydrogen-like model with a calculated band mass of 0.52 free-electron masses binds it by roughly 0.05 eV.", "At a charge of +1, it has 4 S at 2.47 to 2.63 Å and 3 Na at 2.78 Å.", "With the Fermi level less than 1.52 eV above the valence-band top its energy is below zero, so it would form until it had pushed the Fermi level back.", "The remaining notes are on the crystal's structure and ground state.", "Learned potentials relaxed some other structures of this formula and put them higher, and DFT didn't calculate them, so one may still be lower."], "on_the_method": {"known_error": "This sort of defect wasn't checked systematically, but donors' levels deeper than 0.1 eV were 0.4 eV from measured ones on average, and anion vacancies' 0.6 eV; formation energies were 0.5 eV off for Schottky and Frenkel pairs, nearly all in halides, and a like calculation of neutral oxygen vacancies was 0.8 eV off."}}, "run_times": {"this_property": ["Our DFT code, r²SCAN single point (4 atoms, 108 k-points): 6 s on 4 vCPUs (Intel Xeon).", "Our DFT code, HSE06 single point with band energies (4 atoms, 108 k-points, bands at 1 k-point): 15 s on 16 vCPUs (Intel Xeon).", "Our DFT code, r²SCAN single point with band energies (4 atoms, 256 k-points, bands at 4 k-points): 7 s on 4 vCPUs (Intel Xeon).", "Our DFT code, r²SCAN DFPT Γ-point phonons, permittivity and Born charges with their ground state (4 atoms, 108 k-points, 256-point k-mesh for the field's response in a reduced basis, 400-point k-mesh for the sum of the electric susceptibility): 86 s on 4 vCPUs (AMD EPYC).", "pydefect, finite-size charge corrections, 6 runs: 3 s each on 4 vCPUs (AMD EPYC), summing to 18 s.", "Its runs, timed or not, include those on the perfect crystal, and any on an element, but not those behind its hull of competing phases."]}}